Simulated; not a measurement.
{"fragment": "SiH3", "formula": "SiH3", "covered_by": "F*, 21 in the cell, or 16.9 a nm²", "face": "tetragonal WSi₂(112)", "about": "Part of a network of reactions for the thermal atomic layer deposition of WSi2 on itself. The slab was cut from the crystal at rev-vdW-DF2's lattice (a = 3.226, c = 7.858 Å), and is 8.4 Å thick, with its lowest 57% of atoms held and Si outermost. In rev-vdW-DF2 it had the lowest surface energy of 19 endings of 9 low-index faces that aren't polar, each in its smallest cell, at chemical potentials midway between those of the film's equilibria with its two neighbouring solids. In rev-vdW-DF2's tests of this slab with Cl, CO and an adatom, a finer k-mesh than the energies' moved an energy of adsorption by up to 0.005 eV (0.3%), a wider cell (where the site was the same) by 0.04 eV (2.4%), and more held layers by 0.09 eV (5.5%), where the percentages are of those energies' mean size. Its outer atoms shift off their symmetric places, in patterns that lie within 0.02 eV a cell of one another. The film is taken to be this form of the crystal, though it may grow in another, or be amorphous.", "method": "Plane-wave PAW DFT in our DFT code. rev-vdW-DF2 made the structures and vibrations, from starts that learned potentials proposed, and r²SCAN+rVV10, optB88-vdW and RPBE are single points on those structures. optB88-vdW is close kin to rev-vdW-DF2, so their agreement shows little. RPBE has no dispersion, so it binds large fragments too weakly, to the slab and to each other. A star marks what is adsorbed. Energies are electronic, with no zero-point energy unless they say so. PET-MAD ran with D3 dispersion. The slab is W24Si60, with its lowest 48 atoms held, in a cell of 1.24 nm² by 25 Å, with a dipole correction. Its k-mesh is 2×2 shifted for structures and 3×3 for energies, which are extrapolated from a Gaussian smearing of 0.2 eV. Each energy had a search for lower electronic states. rev-vdW-DF2's also tested for a magnet, and the other methods have spin only where it found one. In a bond or a structure the slab's atoms are marked (s) and the layer's (l), and z is from the slab's highest atom under the layer alone. Atoms count as bonded within 1.22 times the sum of their covalent radii plus 0.1 Å, and hollows of different stacking aren't told apart. Wavenumbers are with the slab held still, so by the reduced mass the stretch of a bond to one of its atoms is too low, by up to about half where that atom is much the lighter. The layer is held still too, so the stretch of a heavy atom's bond to one of its light atoms can be several times too low. The layer's copies are spectators, and whatever the equation names is added to them. Every structure has that same count, which stay whole on the slab but are arranged anew, and its energy is taken against the layer alone, as its own search arranged it, which needn't be the lowest way. What is added can squeeze the spectators into the rest of a small cell, which can cost more than on a wide face at this coverage. Only a metal atom that is added, bare or in a complex, may bond to spectators, and not if one of its ligands is their like. Any other bond to one counts as another species, and so as another step. Whether such a layer would form, or last at a process's temperature, isn't tested here.", "the_layer_alone_in_rev-vdW-DF2": {"copies_by_their_bonds": {"F to 1 Si": 13, "F to 1 Si and 1 W": 4, "F to 2 Si": 4}, "it_rebuilds_the_face": "It moves atoms of the slab by up to about 1.4 Å."}, "known_errors": ["Against 9 binding energies of H, O and small molecules on Ru, Rh and Ir, derived from measurements, the mean absolute error was 0.33 eV (29% of the mean size) in rev-vdW-DF2, 0.49 (43%) in r²SCAN+rVV10, 0.33 (29%) in optB88-vdW and 0.29 (25%) in RPBE. In rev-vdW-DF2, all of them were too strong. RPBE's error is mostly that of NH₃ and two alkanes, which it binds too weakly or not at all. In rev-vdW-DF2, 7 differences between them of over 0.2 eV (0.61 on average) were 25% off, and 100% had the right sign. So rev-vdW-DF2 missed our pass mark (0.2 eV and 25%, with differences under 50% off and 85% right in sign). Trends between faces are barely tested. No measured case had a halogen, a precursor or a large ligand, or was on Mo or a compound.", "That check is of clean faces. Among spectators only two values were checked, water's binding among O on Ru and CO's barrier to burning among O on Rh (with 0.44 of a layer, against the measured 0.5), and the mean absolute error was 0.18 eV (20% of the mean size) in rev-vdW-DF2, 0.33 (37%) in r²SCAN+rVV10, 0.18 (21%) in optB88-vdW and 0.27 (30%) in RPBE. These are too few for a pass.", "A lower arrangement may exist. A fragment that is no step's reactant has seldom had such a start.", "Of 161 random states and tops on covered faces, a search twice as long from another seed found one lower by over 0.1 eV for 29 (18%), by 1.12 eV at most, and only a higher one for 25. It found one for 1 of the 2 that had none.", "In 14 random cases with no spin in the narrower cells, VASP's r²SCAN+rVV10 gave the saddles' heights over their two ends within 0.008 eV of this program's on average (1.0% of their mean size), and 0.04 eV at worst."], "search": "The learned potential PET-MAD relaxed 124 starts, and then 64 changes to the lowest. Some were set aside, as one of the slab's atoms left its site (39 starts); it bonded to a spectator (16 starts); a spectator rose out of contact with the slab (9 starts). Another learned potential relaxed the lowest again. DFT relaxed 2 of the proposed structures.", "reaction": "SiH4(g) → SiH3* + 0.5 H2(g)", "its_energy_eV": {"covered": {"rev-vdW-DF2": 0.37, "r²SCAN+rVV10": 0.26, "optB88-vdW": 0.23, "RPBE": 1.09, "range": "0.86 eV, 176% of their mean size (0.14 eV without RPBE)", "signs": "agree"}, "clean": {"rev-vdW-DF2": -0.83, "r²SCAN+rVV10": -0.9, "optB88-vdW": -0.84, "RPBE": -0.55}}, "rise_from_the_clean_face_eV": {"rev-vdW-DF2": 1.2, "r²SCAN+rVV10": 1.16, "optB88-vdW": 1.08, "RPBE": 1.64, "range": "0.56 eV, 44% of their mean size (0.12 eV without RPBE)", "signs": "agree"}, "in_rev-vdW-DF2": {"bonded": "Si to 1 Si", "bonded_on_the_clean_face": "Si to 1 Si", "bonds_to_the_slab_Å": {"Si1–Si(s)": [2.36]}, "own_bonds_Å": {"Si1–H2": 1.49, "Si1–H3": 1.49, "Si1–H4": 1.49}, "bader_charge_e": 0.5, "bader_charges_e": {"Si1": 2.34, "H2": -0.61, "H3": -0.61, "H4": -0.62}, "work_function_eV": {"the_layer_alone": 6.75, "with_it": 6.16}, "wavenumbers_cm-1": "79 97 190 286 501 508 817 896 914 2174 2198 2210", "to_the_nearest_spectators_Å": ["Si1–F(l) 2.96", "Si1–F(l) 3.12", "Si1–F(l) 3.33"], "structure_Å": "Si1 0.00 0.00 2.06; H2 1.37 0.19 2.60; H3 -0.89 1.14 2.42; H4 -0.60 -1.31 2.43; Si(s) 0.14 0.06 -0.30; F(l) 1.90 -2.00 0.97; F(l) 0.99 1.54 -0.48; F(l) -2.88 0.74 0.56"}, "doubts": ["Some of these results are doubtful; see the notes after them."], "notes_on_the_results": {"doubts": ["SiH3*, with the layer, moves an atom of the slab by about 1.49 Å, so it doesn't simply lie on the face as that was cut.", "In rev-vdW-DF2 2 of 3 starts of SiH3* on the clean face didn't stay as they were. The lowest of those became SiH2* + H*, 0.44 eV below the given state, which may be short-lived."]}, "run_times": ["a search for a fragment's layers with the learned potential PET-MAD (113 atoms): 4,293 s on 16 vCPUs (AMD EPYC).", "anneals by molecular dynamics, and relaxations with a learned potential, and not DFT (105 atoms): 107 s on one shared H100.", "relaxations with a learned potential, and not DFT, 2 runs (105 to 109 atoms): 2 s each on one shared H100.", "rev-vdW-DF2 relaxation of a slab in our DFT code, 7 runs (105 to 109 atoms): 63 to 144 s each on 16 vCPUs (AMD EPYC, Intel Xeon).", "rev-vdW-DF2 single point on a slab in our DFT code, with a search for lower electronic states, 3 runs (105 to 109 atoms): 23 to 278 s each on 16 vCPUs (AMD EPYC).", "a search for a fragment's poses with the learned potential PET-MAD (88 atoms): 167 s on 16 vCPUs (AMD EPYC).", "a search for a fragment's poses among spectators with the learned potential PET-MAD (109 atoms): 1,307 s on 16 vCPUs (Intel Xeon).", "r²SCAN+rVV10 single point on a slab in our DFT code, with a search for lower electronic states, 2 runs (105 to 109 atoms): 163 to 208 s each on 16 vCPUs (AMD EPYC).", "optB88-vdW single point on a slab in our DFT code, with a search for lower electronic states, 2 runs (105 to 109 atoms): 51 to 91 s each on 16 vCPUs (AMD EPYC, Intel Xeon).", "RPBE single point on a slab in our DFT code, with a search for lower electronic states, 2 runs (105 to 109 atoms): 42 to 94 s each on 16 vCPUs (AMD EPYC, Intel Xeon).", "rev-vdW-DF2 force constants of an adsorbate by finite differences in our DFT code (109 atoms): 576 s on 16 vCPUs (Intel Xeon)."]}